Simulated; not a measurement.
{"formula": "HfSnMoO6", "space_group": "P4_2nm", "property": "electronic permittivity and Born charges", "method": {"name": "HSE06 perturbation theory, with the ions held, on the structure from r²SCAN, in its magnetic order", "program": "dft", "known_error": "In our tests of HSE06 on 15 magnetic insulators, beside four in which it gave no value or didn't finish, the electronic permittivity was typically 6% from the measured one, and no crystal's mean error was much over 10%, except in two compounds of Eu, whose values were 20 and 51% too high, but no tested crystal had a moment on a 4d or 5d metal."}, "notes": ["The indices and the reflectance, at normal incidence, hold well below the gap and above the vibrations, and the polarisability is by Clausius and Mossotti's relation. A single permittivity is a mean over directions, and the single index and the reflectance follow from the mean electronic permittivity. The principal indices are listed lowest first, and the birefringence is their spread.", "Tensors have x along a and y in the plane of a and b, and a Born tensor is that of the atom at its site's listed position, with a row for each direction of the field. An element's sites are numbered in the structure's order.", "The values leave out spin–orbit coupling.", "The remaining notes are on the crystal's structure and ground state.", "r²SCAN can choose the wrong magnetic order, or give one to a crystal that really has none."], "caution": "Some of these results are doubtful; see the notes after them.", "values": {"electronic_permittivity": 4.77, "refractive_index": 2.18, "principal_refractive_indices": [2.144, 2.144, 2.259], "birefringence": 0.115, "reflectance_below_the_gap": 0.138, "electronic_polarisability_Å3_per_formula_unit": 14.5, "electronic_permittivity_tensor": [[4.6, 0, 0], [0, 4.6, 0], [0, 0, 5.1]], "born_charges_e": [{"site": "Hf", "mean": 5.79, "tensor": [[5.61, -0.57, 0], [-0.57, 5.61, 0], [0, 0, 6.13]]}, {"site": "Sn", "mean": 4.57, "tensor": [[4.48, -0.31, 0], [-0.31, 4.48, 0], [0, 0, 4.75]]}, {"site": "Mo", "mean": 5.12, "tensor": [[5.03, -1.15, 0], [-1.15, 5.03, 0], [0, 0, 5.29]]}, {"site": "O1", "mean": -2.58, "tensor": [[-2.55, -1.24, 0.57], [-1.24, -2.55, 0.57], [0.38, 0.38, -2.65]]}, {"site": "O2", "mean": -2.46, "tensor": [[-2.11, -0.8, 0.05], [-0.8, -2.11, 0.05], [-0.25, -0.25, -3.14]]}, {"site": "O3", "mean": -2.7, "tensor": [[-2.9, -1.53, -0.16], [-1.53, -2.9, -0.16], [-0.21, -0.21, -2.3]]}]}, "structure": {"cell": {"a": 4.765, "c": 9.585}, "sites": [["Hf", "2a", 0, 0, 0], ["Sn", "2a", 0, 0, 0.3367], ["Mo", "2a", 0, 0, 0.6702], ["O", "4c", 0.1929, 0.1929, 0.5058], ["O", "4c", 0.1963, 0.1963, 0.8353], ["O", "4c", 0.2019, 0.2019, 0.1706]], "relaxed_in": "r²SCAN", "starting_structure": "a calculated one from the Alexandria database"}, "ground_state": {"method": "r²SCAN", "program": "dft", "energy_above_hull_meV_per_atom": 97, "magnetic_order": "antiferromagnetic"}, "notes_on_the_results": {"notes": ["Where the gap without exact exchange is narrow or closed, as it is here, HSE06's electronic permittivity can be far off.", "The structure's stability wasn't tested in HSE06. In r²SCAN a vibration at Γ is imaginary, at 434i cm⁻¹.", "The remaining notes are on the crystal's structure and ground state.", "Without a U, the gap in r²SCAN of a compound with moments on an open d shell can be several times too narrow."]}, "run_times": {"this_property": ["HSE06 single point (36 atoms, 32 k-points, spin-polarised): 3.5 min on 16 vCPUs (Intel Xeon).", "HSE06 DFPT permittivity and Born charges with their ground state (36 atoms, 32 k-points, further k-points of its own for the field's response, spin-polarised): 27 min on 32 vCPUs (Intel Xeon).", "Together these used 15 vCPU-hours."]}}